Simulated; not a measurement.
{"formula": "Ag3TiF7", "space_group": "R3m", "property": "second-order optical susceptibility", "method": {"name": "r²SCAN perturbation theory to third order, for the electrons at low frequency with the ions held", "program": "The DFT code, with our own scripts for the figures over directions", "known_error": "In our tests on 17 crystals with gaps over 1.5 eV in r²SCAN, a main entry was typically 15% from the one measured with infrared light and at worst 3 times it, in NaNO₂, and small entries were far rougher."}, "notes": ["The response has local fields but no excitons, and keeps r²SCAN's own gap, which is about 2.0 eV on its k-mesh, though a mesh can miss the band edges.", "d is half of χ⁽²⁾, in Voigt's notation with x along a and z along c. Symmetry, and Kleinman's at low frequency, gives the entries that aren't listed, and all change sign in the inverted crystal.", "A powder's d is Kurtz and Perry's root mean square over orientations, which ignores phase matching. The largest d is a size, without its sign.", "Miller's ratio is the powder's d over the cube of the mean linear susceptibility.", "The remaining notes are on the crystal's structure and ground state.", "r²SCAN puts Cu's and Ag's filled d levels too high, so such a compound's gap is typically 1 to 2 eV too narrow, and can close."], "structure": {"cell": {"a": 7.198, "c": 9.718}, "sites": [["Ag", "9b", 0.1387, 0.8613, 0], ["Ti", "3a", 0, 0, 0.6222], ["F", "3a", 0, 0, 0.4251], ["F", "9b", 0.1188, 0.8812, 0.7574], ["F", "9b", 0.1834, 0.8166, 0.2424]], "relaxed_in": "r²SCAN", "starting_structure": "a calculated one from the Alexandria database"}, "values": {"powder_d_pm_per_V": 1.5, "largest_d_with_pump_and_harmonic_polarised_alike_pm_per_V": 2.68, "light_polarised_for_that_d": "along c", "d_pm_per_V": {"d33": -2.67, "d31": -0.63, "d22": -0.58}, "refractive_indices_for_light_polarised": {"across c": 1.871, "along c": 1.828}, "miller_ratio_pm_per_V": 0.102}, "ground_state": {"method": "r²SCAN", "program": "dft", "energy_above_hull_meV_per_atom": 31, "magnetic_order": "none"}, "run_times": {"this_property": ["r²SCAN DFPT Raman tensors and χ⁽²⁾ with their ground state (11 atoms, 5×5×5 k-mesh, further k-points of its own for the field's response): 59 s on 16 vCPUs (Intel Xeon)."]}}